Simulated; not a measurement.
{"compound": "V(C8H7F3NO2)3", "formula": "C24H21F9N3O6V", "g_per_mol": 669.4, "ligands_with_charges_guessed_from_their_bond_lengths": {"C8H7F3NO2": "Cc1nc(C=C([O-])C(F)(F)F)oc1C, bound by 1 N and 1 O"}, "crystal": "The start is a measured structure (at 293 K, Ojelere et al., 2018, doi:10.1039/c8dt00848e; COD 7046036). As it's used here, it's in P2_1/c and is made of molecules, with 4 C24H21F9N3O6V in a primitive cell.", "method": "Plane-wave PAW DFT in VASP 6.6.1, at 520 eV, without spin–orbit coupling. rev-vdW-DF2 relaxed the crystal, with its cell and in its starting symmetry unless a mode at Γ proved clearly unstable, and the free molecule. r²SCAN-D4, r²SCAN+rVV10 and, in all but the dearest crystals, PBE0-D4 are single points on those structures. The compound is taken to stay this crystal and to evaporate whole: melting, other crystal forms, the loss of a ligand and decomposition weren't calculated, so a value doesn't show that it can be sublimed. Each molecule is in a cube that keeps it over 9 Å from its images, with a dipole correction. The crystal's k-mesh is 2×1×1 for its energies, in a primitive cell of 7.9×17.1×20.1 Å, and repeats over at least 10.5 Å for its relaxation. PBE0's exact exchange is cut off at 7 Å in both phases. No larger or smaller molecule was tried in the vapour. Its vibrations weren't calculated, so it has no vapour pressure, and the crystal's stability is untested.", "known_errors": ["In a check against measurements, rev-vdW-DF2 met our marks for enthalpies and temperatures, but missed our mark for changes between like compounds. They're mostly halides, carbonyls, cyclopentadienyls and β-diketonates, with no amide or alkoxide. Some vibrations, single points and gases' shapes were redone after its first scores.", "On 69 measured crystals the enthalpy's mean error was 13% in rev-vdW-DF2, 13% in r²SCAN-D4, 19% in r²SCAN+rVV10 and 11% in PBE0-D4, with biases of +8%, +3%, +17% and +3%. Part of that is the measurements', as two of one compound differ by 13% on average, in the 39 that have several. In rev-vdW-DF2 the change between 92 like pairs was off by 14 kJ/mol (81% of its mean size), with the right sign in 40 of the 53 changes of 10 kJ/mol or more.", "On 29, the kelvins at which a measured pressure is reached were off by 8%, 12%, 8% and 12%, in that order of methods, and the pressures by a mean 1.0, 1.6, 1.0 and 1.7 powers of ten. For the 16 metal-organics, hypothetical packings included, log10 of the calculated pressure over the measured one averaged +1.2, +1.9, +0.1 and +2.4, and 9 M(acac)3's entropies of sublimation were 12 to 20% too high, which r²SCAN+rVV10's high enthalpies offset.", "Hypothetical packings were off by 24% in 25 enthalpies and 15% in 6 temperatures, in rev-vdW-DF2. The worst temperature, ZrBr4's, was off by -44%.", "A second DFT program, our DFT code, repeated 44 early crystals' static energies on the same structures. It differed by a mean 1.5% in r²SCAN+rVV10, but was always lower in rev-vdW-DF2: by 4 to 7% for compounds with carbon, and by up to 18% for halides.", "In small crystals, 680 eV (six tested) or finer grids (five) moved the static energies by 0.6% at most. Another 3 Å on the least vacuum and the mesh's least repeat (eleven) moved them by up to 0.3%, or 2% in SbI3. A larger cell for the vibrations moved six crystals' entropies by up to 1.6%, and their lowest optical modes by up to 7%, but in 39 whose first cell had forces of over 0.04 eV/Å it moved the entropy by up to 6%, and in 17 of those a low mode by 10 to 58%. ", "For a random 30 early molecules of over 35 atoms, a longer search of the gas's shapes, from another seed, gained at most 0.6 kJ/mol (0.3% of the static energy). "], "spin": {"net_unpaired_electrons": "2", "about": "The lowest that was found in r²SCAN, for the molecule in its starting shape. It's held in both phases, with the crystal's molecules parallel.", "others_in_kJ_per_mol_above_it": {"0": 142}}, "sublimation": [{"change": "V(C8H7F3NO2)3, crystal → V(C8H7F3NO2)3, gas", "static_energy_kJ_per_mol": {"rev-vdW-DF2": 169.0, "r²SCAN-D4": 158.8, "r²SCAN+rVV10": 188.8, "PBE0-D4": 142.6, "range": "46.2 kJ/mol, 28% of their mean size"}, "enthalpy_at_298_K_kJ_per_mol_guessed_as_2RT_less": {"rev-vdW-DF2": 164.1, "r²SCAN-D4": 153.8, "r²SCAN+rVV10": 183.9, "PBE0-D4": 137.6, "range": "46.3 kJ/mol, 29% of their mean size"}}], "parts_of_the_first_static_energy_kJ_per_mol": {"parting_the_rigid_molecules_in_rev-vdW-DF2": 177.9, "their_relaxing_in_the_gas_in_rev-vdW-DF2": -8.9, "the_D4_term_of_r²SCAN-D4": 97.9, "the_D4_term_of_PBE0-D4": 156.8}, "in_rev-vdW-DF2": {"mean_bonds_Å": {"measured": {"V–O": 1.953, "V–N": 2.117}, "relaxed_crystal": {"V–O": 1.968, "V–N": 2.097}, "gas": {"V–O": 1.955, "V–N": 2.106}}, "crystal": {"density_g_per_cm3": 1.657, "short_contacts_between_molecules_Å": {"N···H": 2.6, "F···C": 2.98, "C···C": 3.33}, "space_group": "P2_1/c", "hall_symbol": "-P 2ybc", "cell_Å_and_degrees": [7.915, 17.121, 20.071, 90.0, 99.413, 90.0], "fractional_sites": "V 0.2400 0.2333 0.9095; F 0.7223 0.1449 0.8148; F 0.7902 0.0269 0.7852; F 0.8464 0.1287 0.7259; F 0.6471 0.4516 0.0405; F 0.6374 0.3370 0.0890; F 0.4101 0.4122 0.0743; F 0.2156 0.1987 0.1295; F 0.9701 0.1434 0.0902; F 0.9752 0.2606 0.1352; O 0.3939 0.9966 0.8989; O 0.5750 0.3594 0.8053; O 0.9357 0.4296 0.9342; O 0.0656 0.1859 0.8405; O 0.3982 0.2853 0.9811; O 0.1235 0.2012 0.9853; N 0.3670 0.1245 0.9139; N 0.3988 0.2745 0.8430; N 0.0890 0.3334 0.8991; C 0.1145 0.0492 0.8585; C 0.5312 0.3798 0.9192; C 0.0136 0.3255 0.0139; C 0.2860 0.0592 0.8918; C 0.4945 0.3383 0.8576; C 0.0197 0.3610 0.9505; C 0.5545 0.0256 0.9263; C 0.5301 0.3035 0.7553; C 0.9477 0.4437 0.8669; C 0.5386 0.1040 0.9356; C 0.4237 0.2509 0.7783; C 0.0399 0.3846 0.8449; C 0.0192 0.1128 0.8339; C 0.4855 0.3493 0.9769; C 0.0635 0.2492 0.0261; C 0.6989 0.9699 0.9359; C 0.6068 0.3117 0.6933; C 0.8600 0.5134 0.8345; C 0.6728 0.1610 0.9642; C 0.3451 0.1796 0.7441; C 0.0780 0.3703 0.7757; C 0.8450 0.1027 0.7903; C 0.5456 0.3880 0.0445; C 0.0544 0.2138 0.0948; H 0.0662 0.9900 0.8492; H 0.6099 0.4321 0.9213; H 0.9575 0.3587 0.0510; H 0.6727 0.9181 0.9650; H 0.8149 0.9986 0.9627; H 0.7267 0.9491 0.8869; H 0.5930 0.3719 0.6737; H 0.5443 0.2721 0.6539; H 0.7445 0.2975 0.7031; H 0.9133 0.5678 0.8586; H 0.7220 0.5123 0.8370; H 0.8751 0.5153 0.7811; H 0.6762 0.2112 0.9302; H 0.7995 0.1331 0.9714; H 0.6490 0.1837 0.0132; H 0.2044 0.1833 0.7348; H 0.3815 0.1274 0.7754; H 0.3896 0.1713 0.6955; H 0.0632 0.3079 0.7632; H 0.2088 0.3880 0.7701; H 0.9884 0.4036 0.7387"}, "gas": {"V(C8H7F3NO2)3": {"search": "The learned potential OrbMol-v2 relaxed 24 shaken starts, with any groups turned, and no other isomer tried. DFT relaxed the shape that it has in the crystal's start, and the potential's lowest. The first ended lower, by 0.8 kJ/mol.", "ligand_atoms_at_bonding_distance": "V has 3 N and 3 O", "dipole_D_in_r²SCAN": 9.05, "structure_Å": "V 0.042 -0.216 -0.006; F -0.869 -1.487 -4.213; F -1.810 -3.433 -3.817; F 0.374 -3.211 -3.669; F 2.006 3.320 3.466; F -0.125 2.805 3.644; F 0.608 3.835 1.850; F -3.602 2.308 0.665; F -4.051 1.716 -1.399; F -3.343 3.753 -0.970; O -2.826 -3.160 1.020; O 3.645 -1.127 2.048; O 1.412 3.152 -2.140; O 0.025 -1.395 -1.562; O 0.119 1.068 1.475; O -1.613 0.692 -0.503; N -1.209 -1.633 0.953; N 1.748 -1.090 0.872; N 1.096 1.179 -1.152; C -1.908 -2.741 -1.157; C 2.374 0.898 2.222; C -0.776 2.812 -1.224; C -1.959 -2.461 0.235; C 2.553 -0.396 1.679; C 0.544 2.356 -1.451; C -2.585 -2.741 2.322; C 3.491 -2.373 1.451; C 2.565 2.401 -2.314; C -1.590 -1.809 2.288; C 2.327 -2.364 0.744; C 2.376 1.189 -1.724; C -0.924 -2.210 -1.943; C 1.161 1.531 2.098; C -1.755 1.951 -0.795; C -3.422 -3.338 3.385; C 4.561 -3.364 1.691; C 3.676 3.040 -3.053; C -0.983 -1.047 3.412; C 1.725 -3.460 -0.062; C 3.297 0.019 -1.684; C -0.821 -2.588 -3.410; C 0.920 2.874 2.768; C -3.186 2.441 -0.629; H -2.638 -3.433 -1.568; H 3.176 1.328 2.818; H -1.012 3.843 -1.476; H -3.327 -4.435 3.401; H -4.487 -3.097 3.238; H -3.116 -2.950 4.365; H 4.685 -3.567 2.767; H 5.531 -3.008 1.307; H 4.320 -4.309 1.188; H 3.357 3.355 -4.059; H 4.512 2.336 -3.158; H 4.045 3.934 -2.525; H -1.221 0.025 3.337; H 0.115 -1.137 3.403; H -1.351 -1.424 4.375; H 0.680 -3.639 0.233; H 2.288 -4.392 0.085; H 1.722 -3.219 -1.135; H 2.747 -0.906 -1.915; H 3.770 -0.104 -0.697; H 4.097 0.141 -2.427"}}}, "run_times": ["r²SCAN single point on a molecule, to choose its spin, in VASP, 2 runs (64 atoms): 151 to 283 s each on 16 vCPUs (AMD EPYC).", "rev-vdW-DF2 relaxation of a crystal and its cell in VASP, 2 runs (256 atoms): 8,672 to 11,142 s each on 32 vCPUs (AMD EPYC).", "single points on a crystal, up to r²SCAN+rVV10, in VASP (256 atoms): 3,295 s on 32 vCPUs (AMD EPYC).", "single points on a crystal, up to PBE0, in VASP (256 atoms): 33,495 s on 32 vCPUs (AMD EPYC).", "rev-vdW-DF2 single point on a molecule in its crystal's shape, in VASP (64 atoms): 2,540 s on 16 vCPUs (AMD EPYC).", "a search of a molecule's shapes, with the learned potential OrbMol-v2 (64 atoms): 184 s on 8 vCPUs (AMD EPYC).", "rev-vdW-DF2 relaxation of a molecule in VASP, 2 runs (64 atoms): 4,096 to 7,873 s each on 16 vCPUs (AMD EPYC).", "single points on a molecule, up to r²SCAN+rVV10, in VASP (64 atoms): 4,447 s on 16 vCPUs (AMD EPYC).", "single points on a molecule, up to PBE0, in VASP (64 atoms): 10,093 s on 16 vCPUs (AMD EPYC)."]}